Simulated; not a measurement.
{"conductor": "CoSi2 (fluorite)", "boundary": "Σ11 (113)[1-10] symmetric tilt boundary", "disorientation_deg": 50.5, "guest": "Ti in place of Si", "series": ["The resistance that guests add to the Σ11 (113)[1-10] symmetric tilt boundary of CoSi2 (fluorite)", "The resistance that Ti adds to conductors' grain boundaries"], "method": "Landauer transmission at zero bias between two semi-infinite perfect crystals, from plane-wave PAW DFT in our DFT code, in r²SCAN, PBEsol and LAK (the meta-GGA of Lebeda, Aschebrock and Kümmel), all on one structure. The junction's potential comes from a slab of 181 atoms, with about 15 Å or more of each crystal, k-points that span 38 Å or more, a Gaussian smearing of 0.1 eV and no search for lower electronic states. Each crystal's potential comes from a bulk run of its own. The plane waves fade out smoothly around 510 eV in r²SCAN, 390 eV in PBEsol and 570 eV in LAK. The conductance per area, G, is averaged over the electrons' energies at 300 K, with the atoms at rest, and is summed over 442 inequivalent k-points in r²SCAN, which the program refined. With G₁ and G₂ the perfect crystals' ballistic conductances, the specific resistance is 1/G − (1/G₁ + 1/G₂)/2, a formula that takes the arriving electrons' directions to be randomised. 1 fΩ m² is 10⁻¹⁵ Ω m². Those sizes and methods are of the cell with 2.13 guests per nm². The clean boundary has the same cutoffs, in its own repeat.", "structure_found_by": "The clean boundary is flat, ordered and at 0 K. 2,272 trials on interatomic potentials, ranked by the learned potential PET-MAD, proposed its forms, at the crystal's own composition. r²SCAN relaxed the best in a periodic bicrystal, whose boundaries are about 12 Å apart, and this is the lowest that ended soundly, or the simplest that ties with it. It was then set between two perfect crystals at r²SCAN's lattice, which were held at the offset of that bicrystal's grains, and r²SCAN relaxed the 18 Å between them again, in a slab with about 7 Å or more of each. At 1.07 guests per nm², a learned potential proposed the guest's sites, r²SCAN relaxed 10 of them, and the lowest sound one was taken. Each denser cell starts from that site in a smaller repeat, with no new search, so it needn't be the lowest form at its coverage, and whether it would form wasn't calculated. Every cell was relaxed as a bicrystal with guests at one of its two boundaries, whose grains could part and slide, and then between perfect crystals as the clean one was. The guests are an ordered array, and not a random one. The dilute guest had no moment over 0.1 μB, so no cell has spin.", "tests": "On 15 ordered grain boundaries in 11 conductors, 25 Å of each crystal in the slab changed the resistance by at most 0.5%. Relaxing a region about 10 Å thicker around each of those boundaries changed its resistance by at most 2%. As a second code, SIESTA with TBtrans repeated 200 of our smaller ordered boundaries in PBEsol, on the same structures and by the same formula. Of those, 95 had a guest, and 183 were drawn at random. It gave no result on 2 more. Our DFT code's whole resistance differed from SIESTA's by a median 1.3%, and by at most 20%. In seven null tests, in which the guest was the host's own atom in a shaken supercell, the resistance came within 1.5% of the clean boundary's, and our margin for a real change is twice that. Without the refined run, what the guests add in the main method moved by a median 0.2% of the clean boundary's resistance, and by at most 3%, in 51 cells of 19 cases. A null test at copper's coherent twin was then 3.6% off, so without that run the margin is 7% at a boundary that reflects under a tenth.", "lab_check": "We found no usable measurement of what a known amount of an impurity adds to a boundary's resistance. On elemental metals' clean boundaries this method missed its lab check, as in earlier studies, since real polycrystals resisted up to several times as much.", "the_dilute_site": {"about": "In r²SCAN, PBEsol and RPBE, on r²SCAN's structures, scaled to each method's lattice, at a fixed length and at 0 K. A negative energy favours the boundary over the guest's lowest such site in the bulk. In 20 tests, twice the area moved such an energy by about 0.04 eV on average (3 to 6% of the mean size), and by 0.2 eV at most. The lab check above isn't of these energies.", "sort": "in place of Si", "distance_from_the_boundary's_plane_A": 2.25, "segregation_energy_eV": {"r²SCAN": -0.61, "PBEsol": -0.52, "RPBE": -0.51}}, "by_coverage": [{"guests_per_nm2": 1.07, "guests'_spacing_along_their_rows_and_between_those_A": [8.4, 11.1], "doubts": ["Some of these results are doubtful; see the notes after them."], "results": {"r²SCAN": {"specific_resistance_fOhm_m2": 2.27, "conductance_per_fOhm_m2": 0.2847, "perfect_crystal's_ballistic_conductance_per_fOhm_m2": 0.802, "percent_of_channels_reflected": 64.5, "program's_estimate_of_the_k_sum's_error_in_the_conductance_percent": 0.7}, "PBEsol": {"specific_resistance_fOhm_m2": 2.15, "conductance_per_fOhm_m2": 0.2954, "perfect_crystal's_ballistic_conductance_per_fOhm_m2": 0.811, "percent_of_channels_reflected": 63.6, "program's_estimate_of_the_k_sum's_error_in_the_conductance_percent": 0.6}, "LAK": {"specific_resistance_fOhm_m2": 2.35, "conductance_per_fOhm_m2": 0.277, "perfect_crystal's_ballistic_conductance_per_fOhm_m2": 0.794, "percent_of_channels_reflected": 65.1, "program's_estimate_of_the_k_sum's_error_in_the_conductance_percent": 0.7}}, "clean_boundary's_specific_resistance_fOhm_m2": {"r²SCAN": 1.99, "PBEsol": 1.87, "LAK": 2.06}, "added_resistance_fOhm_m2": {"r²SCAN": 0.28, "PBEsol": 0.28, "LAK": 0.29}, "added_as_percent_of_the_clean": {"r²SCAN": 14, "PBEsol": 15, "LAK": 14}, "agreement": "All 3 methods with a value have it raise the resistance, by 14% to 15%.", "in_r²SCAN": {"guest's_neighbours_within_1.25_times_its_shortest_bonds_A": {"Co": [2.35, 2.38, 2.41, 2.61], "Si": [2.61, 2.65, 2.67, 2.72, 2.73, 2.74]}, "widening_over_the_clean_boundary_A": 0.03, "grains'_slide_from_the_start_A": 0.02, "largest_change_in_a_distance_under_3.5_A_from_the_start_A": 0.01, "guest's_Bader_charge_e": "left out, as the program doubted its basins"}, "notes_on_the_results": {"doubts": ["In r²SCAN and PBEsol and LAK this cell or the clean one lacks the second, refined self-consistent run, so their difference is less sure."]}}, {"guests_per_nm2": 2.13, "guests'_spacing_along_their_rows_and_between_those_A": [6.5, 7.2], "doubts": ["Some of these results are doubtful; see the notes after them."], "results": {"r²SCAN": {"specific_resistance_fOhm_m2": 2.7, "conductance_per_fOhm_m2": 0.2534, "perfect_crystal's_ballistic_conductance_per_fOhm_m2": 0.802, "percent_of_channels_reflected": 68.4, "program's_estimate_of_the_k_sum's_error_in_the_conductance_percent": 0.7}, "PBEsol": {"specific_resistance_fOhm_m2": 2.57, "conductance_per_fOhm_m2": 0.2626, "perfect_crystal's_ballistic_conductance_per_fOhm_m2": 0.81, "percent_of_channels_reflected": 67.6, "program's_estimate_of_the_k_sum's_error_in_the_conductance_percent": 0.7}, "LAK": {"specific_resistance_fOhm_m2": 2.79, "conductance_per_fOhm_m2": 0.2474, "perfect_crystal's_ballistic_conductance_per_fOhm_m2": 0.796, "percent_of_channels_reflected": 68.9, "program's_estimate_of_the_k_sum's_error_in_the_conductance_percent": 0.7}}, "clean_boundary's_specific_resistance_fOhm_m2": {"r²SCAN": 1.99, "PBEsol": 1.87, "LAK": 2.06}, "added_resistance_fOhm_m2": {"r²SCAN": 0.71, "PBEsol": 0.7, "LAK": 0.72}, "added_as_percent_of_the_clean": {"r²SCAN": 36, "PBEsol": 37, "LAK": 35}, "agreement": "All 3 methods with a value have it raise the resistance, by 35% to 37%.", "in_r²SCAN": {"guest's_neighbours_within_1.25_times_its_shortest_bonds_A": {"Co": [2.35, 2.37, 2.4, 2.62], "Si": [2.62, 2.65, 2.66, 2.72, 2.73, 2.76]}, "widening_over_the_clean_boundary_A": 0.06, "grains'_slide_from_the_start_A": 0.07, "largest_change_in_a_distance_under_3.5_A_from_the_start_A": 0.1, "guest's_Bader_charge_e": "left out, as the program doubted its basins"}, "notes_on_the_results": {"doubts": ["In r²SCAN and PBEsol and LAK this cell or the clean one lacks the second, refined self-consistent run, so their difference is less sure."]}}], "the_boundary": {"about": "In r²SCAN, for the clean boundary in the periodic bicrystal. A bond joins unlike atoms within 2.88 Å. An atom is disturbed if its neighbours lie, as a root mean square, over a tenth of the shortest bond from their places in either grain.", "lattice_constants_A": [5.316, 5.316, 5.316], "energy_J_m2": 1.024, "excess_volume_A3_per_A2": 0.06, "repeat's_area_A2": 46.9, "the_boundary's_plane_is": "no mirror or glide plane", "disturbed_atoms_per_nm2": 44.8, "net_bonds_missing_per_nm2": -2.1, "shortest_distances_A": {"bicrystal": {"Co–Co": 2.54, "Co–Si": 2.19, "Si–Si": 2.24}, "bulk": {"Co–Co": 3.76, "Co–Si": 2.3, "Si–Si": 2.66}}}, "structure_at_2.13_guests_per_nm2": {"guest's_place_among_the_atoms_between_counted_from_0": 43, "repeat_in_the_plane_A": [[7.5173, 0.0, 0.0], [1.8793, 6.233, 0.0]], "lower_crystal": {"fills_the_heights_below_A": 2.8, "vectors_A": [[-3.7587, 0.0, 0.0], [1.8793, -6.233, 0.0], [1.8793, -2.8332, 1.6027]], "atoms_A": [["Co", 1.877, 0.642, 0.396], ["Si", 1.877, 1.775, 2.399], ["Si", 1.877, 4.042, 6.406]]}, "atoms_between_A": [["Si", 3.757, 3.473, 3.204], ["Si", 7.515, 3.473, 3.204], ["Co", 7.513, 1.203, 3.596], ["Co", 3.76, 1.203, 3.596], ["Si", 5.638, 5.169, 4.009], ["Si", 1.876, 5.171, 4.007], ["Si", 5.637, 0.638, 4.795], ["Si", 1.877, 0.626, 4.771], ["Co", 3.756, 4.603, 5.221], ["Co", 7.517, 4.607, 5.222], ["Si", 7.508, 2.338, 5.592], ["Si", 3.765, 2.334, 5.596], ["Si", 1.878, 4.046, 6.425], ["Si", 5.637, 4.05, 6.43], ["Co", 1.875, 1.744, 6.76], ["Co", 5.639, 1.758, 6.805], ["Si", 3.749, 5.725, 7.225], ["Si", 7.524, 5.726, 7.226], ["Si", 3.75, 1.19, 7.979], ["Si", 7.522, 1.193, 7.985], ["Co", 5.636, 5.185, 8.484], ["Co", 1.878, 5.176, 8.499], ["Si", 1.882, 2.863, 8.691], ["Si", 5.635, 2.906, 8.757], ["Si", 7.443, 4.639, 9.685], ["Si", 3.839, 4.611, 9.692], ["Co", 7.548, 2.359, 10.019], ["Co", 3.729, 2.301, 10.021], ["Si", 7.503, 0.075, 10.483], ["Si", 5.644, 6.174, 10.58], ["Co", 1.881, 4.02, 10.766], ["Si", 5.643, 1.727, 10.967], ["Si", 1.881, 1.581, 10.999], ["Co", 7.595, 5.668, 11.968], ["Co", 3.699, 5.601, 12.003], ["Si", 3.668, 3.214, 12.104], ["Si", 7.637, 3.281, 12.147], ["Si", 5.649, 1.542, 13.207], ["Si", 1.866, 1.42, 13.273], ["Si", 5.704, 6.044, 13.44], ["Si", 9.336, 6.126, 13.58], ["Co", 3.757, 2.113, 14.153], ["Co", 7.517, 2.217, 14.156], ["Ti", 3.754, 4.501, 14.38], ["Si", 7.512, 4.473, 14.445], ["Si", 5.628, 2.798, 15.393], ["Si", 1.887, 2.794, 15.393], ["Co", 5.666, 5.088, 15.614], ["Co", 1.835, 5.092, 15.641], ["Si", 7.504, 1.113, 16.178], ["Si", 3.758, 1.092, 16.197], ["Si", 3.753, 5.647, 16.886], ["Si", 7.507, 5.662, 16.948], ["Co", 1.871, 1.682, 17.381], ["Co", 5.634, 1.695, 17.388], ["Si", 5.643, 3.987, 17.702], ["Si", 1.861, 3.978, 17.709], ["Si", 7.516, 2.269, 18.569], ["Si", 3.747, 2.27, 18.559], ["Co", 3.755, 4.537, 18.911], ["Co", 7.509, 4.536, 18.948], ["Si", 5.634, 0.561, 19.375], ["Si", 1.87, 0.562, 19.372], ["Si", 5.625, 5.101, 20.143], ["Si", 1.88, 5.099, 20.141], ["Co", 7.512, 1.13, 20.564], ["Co", 3.751, 1.135, 20.556], ["Si", 3.753, 3.408, 20.944], ["Si", 7.51, 3.402, 20.956]], "upper_crystal": {"fills_the_heights_above_A": 21.353, "vectors_A": [[3.7587, 0.0, 0.0], [-1.8793, 6.233, 0.0], [-1.8793, 2.8332, 1.6027]], "atoms_A": [["Co", 7.511, 5.674, 12.539], ["Si", 7.511, 4.541, 14.542], ["Si", 7.511, 2.274, 18.549]]}}, "run_times": ["r²SCAN relaxation between two leads, in our DFT code (121 atoms): 16 s on one H200.", "r²SCAN relaxation of a bicrystal and its third vector, in our DFT code, 2 runs (90 to 180 atoms): 40 to 87 s each on 32 vCPUs (AMD EPYC).", "r²SCAN relaxation of a bicrystal and its third vector, in our DFT code, 2 runs (90 to 180 atoms): 11 to 14 s each on one H200.", "r²SCAN relaxation between two leads, in our DFT code, 2 runs (121 to 242 atoms): 279 to 901 s each on 32 vCPUs (Intel Xeon).", "r²SCAN transmission in our DFT code (362 atoms): 395 s on one H100.", "PBEsol transmission in our DFT code (362 atoms): 311 s on one H100.", "LAK transmission in our DFT code (362 atoms): 449 s on one H100.", "r²SCAN transmission in our DFT code, 2 runs (181 atoms): 1,321 to 1,387 s each on 32 vCPUs (AMD EPYC).", "PBEsol transmission in our DFT code, 2 runs (181 atoms): 1,070 to 5,811 s each on 32 vCPUs (AMD EPYC, Intel Xeon).", "LAK transmission in our DFT code, 2 runs (181 atoms): 3,809 to 3,927 s each on 32 vCPUs (AMD EPYC, Intel Xeon)."]}